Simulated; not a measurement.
{"formula": "SrZnOSe", "space_group": "P2_12_12_1", "property": "Bader charges", "method": {"name": "r²SCAN, with Bader's analysis of the density", "program": "our DFT code", "known_error": "In our tests on over 100 crystals, our DFT code's and VASP's mean charges of an element differed by 0.01 e in the median, and by about 0.3 e at most, in perchlorates, where our DFT code's match a calculation with all the electrons."}, "notes": ["A Bader charge is not an oxidation state: in a salt it's usually smaller, and in an alloy it also counts how the atoms share the space.", "Our own script averages the atoms' charges, and gives any maximum of the density on a bond between two like atoms of a non-metal or metalloid to those atoms.", "The remaining notes are on the crystal's structure and ground state.", "The gap in r²SCAN is typically 20 to 30% too narrow, by our tests."], "caution": "The crystal's structure or ground state is in some doubt; see the notes after the results.", "values": {"mean_charges_e": {"Sr": 1.56, "Zn": 1.01, "O": -1.38, "Se": -1.19}, "mean_basin_volumes_Å3": {"Sr": 18.4, "Zn": 12.4, "O": 15.5, "Se": 34.8}}, "structure": {"cell": {"a": 6.043, "b": 6.931, "c": 7.758}, "sites": [["Sr", "4a", 0.0987, 0.0144, 0.157], ["Zn", "4a", 0.0831, 0.6687, 0.8957], ["O", "4a", 0.1266, 0.2145, 0.4147], ["Se", "4a", 0.1096, 0.3177, 0.8547]], "relaxed_in": "r²SCAN", "starting_structure": "a calculated one from the Open Quantum Materials Database"}, "ground_state": {"method": "r²SCAN", "program": "our DFT code", "energy_above_hull_meV_per_atom": 53, "magnetic_order": "none"}, "notes_on_the_results": {"notes": ["The remaining notes are on the crystal's structure and ground state.", "Another structure of this formula, one from OQMD in space group P6_3mc, lies 53 meV per atom below the crystal."]}, "run_times": {"this_property": ["Our DFT code, r²SCAN single point with Bader charges (16 atoms, 120 k-points): 89 s on 4 vCPUs (Intel Xeon)."]}}